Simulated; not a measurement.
{"formula": "Sc4Ir3Al16", "space_group": "P4/mmm", "property": "optical response and colour of a metal", "method": {"name": "r²SCAN", "program": "dft", "known_error": "In our tests on 21 metals, its reflectance near 633 nm missed the measured one by 4 percentage points in the median, but by 19 to 28 in copper, TiN and AuAl₂, and in an earlier test by 38 in VN."}, "notes": ["The spectrum is that of independent particles, without local fields or spin–orbit coupling. The free electrons' damping isn't calculated, but taken as 0.1 eV. The transitions between bands are smeared by 0.1 eV, and their lifetimes, which would smooth peaks and dips, are left out.", "A reflectance is a flat surface's at normal incidence, and the colour is that of its mirror reflection in daylight. They and ε are means over polarisations. The film is free-standing and has that mean ε, and the sunlight is AM1.5G. The sphere is far smaller than the wavelength, and a value for a range is a mean over photon energy.", "The lowest plasmon is taken as the first energy at which ε₁ rises through zero with an ε₂ under 2, or under 5 if that zero is sharp. The strongest peak of energy loss can lie far higher. Over 8 eV ε₁ often grazes zero, so the plasmon can be many eV wide, and another zero could have counted. Its energy hasn't been tested against measurement."], "structure": {"cell": {"a": 6.005, "c": 10.968}, "sites": [["Sc", "4i", 0, 0.5, 0.1912], ["Ir", "1a", 0, 0, 0], ["Ir", "2e", 0, 0.5, 0.5], ["Al", "2g", 0, 0, 0.2191], ["Al", "2h", 0.5, 0.5, 0.1935], ["Al", "4j", 0.2831, 0.2831, 0], ["Al", "8r", 0.2502, 0.2502, 0.3773]], "relaxed_in": "r²SCAN", "starting_structure": "a calculated one from the Alexandria database"}, "values": {"unscreened_plasma_energy_of_free_electrons_eV": 2.79, "least_unscreened_plasma_energy_over_polarisations_eV": 1.99, "polarisation_of_plasmon_and_onset": "across c", "lowest_plasmon_eV": 16.41, "interband_onset_eV": null, "reflectance_percent": {"450 nm": 52, "550 nm": 54, "633 nm": 56, "650 nm": 57}, "permittivity_at_633_nm": {"ε1": 1.0, "ε2": 25}, "interband_ε2": {"0.5 eV": 35, "0.75 eV": 29, "1 eV": 36, "1.25 eV": 33, "1.5 eV": 31, "2 eV": 24, "3 eV": 16, "5 eV": 9.9}, "colour_CIELAB": {"L*": 79, "a*": 0, "b*": 3, "C*": 3}, "sunlight_absorbed_by_an_opaque_piece_percent": 44, "daylight_through_a_10_nm_film_percent": 20, "width_of_hyperbolic_range_eV": 0.0, "absorption_of_a_small_sphere_in_water_um2_per_um3": {"400 to 700 nm": 13, "700 to 1350 nm": 3.9}, "mean_interband_ε2_from_800_to_2500_nm": 32}, "ground_state": {"method": "r²SCAN", "program": "dft", "energy_above_hull_meV_per_atom": 53, "magnetic_order": "none"}, "notes_on_the_results": {"notes": ["The free electrons' plasma energy is 2.79 eV (3.1 across c and 2.0 along c). The plasmon is given for light polarised across c, where the crystal conducts best. That polarisation's ε₁ first rises through zero at 0.60 eV, but with an ε₂ of 33 that is too damped to count as a plasmon. The lowest zero that is sharp, or has little loss, is the plasmon at 16.41 eV.", "For light polarised across c, the ε₂ of the transitions between bands is already over 1 at 0.3 eV, the lowest energy that is looked at, so no onset is given. A clear window, in which it stays under 1 just above the plasmon, is looked for only where the plasmon lies under 5 eV.", "At 633 nm, depending on the polarisation, it reflects 58% across c and 53% along c, a contrast of 4 points by the unrounded values.", "The absorption of a small sphere of it in water has no strong, clear peak between 0.5 and 5 eV, but rises to 54 μm² per μm³ by 5 eV. The sphere's plasmon needs ε₁ near −3.5 and a small ε₂.", "From 1.94 eV to 2.47 eV, ε₁ is negative for one polarisation and positive for another, and that is the widest of several such stretches. But to count as hyperbolic it has to be larger in size than ε₂ in both, and no such range is 0.05 eV wide. Within that stretch it comes nearest at 2.16 eV, where ε is −1.8 + 22i across c and 3.3 + 21i along c."]}, "run_times": {"this_property": ["r²SCAN single point with independent-particle optics (23 atoms, 150 k-points, 75-point k-mesh for the optics, 226 bands, k·p interpolation between the k-points): 2.4 min on 4 vCPUs (AMD EPYC)."]}}